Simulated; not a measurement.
{"formula": "KAl9O14", "space_group": "P2_1/c", "property": "band gap", "method": {"name": "HSE06, without phonons or spin–orbit coupling, but for the values that name the coupling", "program": "dft"}, "notes": ["Coordinates of k are in the reciprocal axes of the conventional cell."], "values": {"band_gap_eV": 6.05, "gap_type": "indirect, but nearly direct", "valence_top_at": "zone-boundary point k = (0.5, 0, 0)", "conduction_bottom_at": "Γ", "least_direct_gap_eV": 6.06, "least_direct_gap_at": "Γ", "band_gap_with_spin_orbit_eV": 6.05}, "structure": {"cell": {"a": 8.197, "b": 7.68, "c": 9.694, "beta": 121.76}, "sites": [["K", "2a", 0, 0, 0], ["Al", "2b", 0.5, 0, 0], ["Al", "4e", 0.1739, 0.0024, 0.6716], ["Al", "4e", 0.1762, 0.1884, 0.4075], ["Al", "4e", 0.2293, 0.6655, 0.8784], ["Al", "4e", 0.4345, 0.3233, 0.7785], ["O", "4e", 0.0794, 0.7073, 0.2101], ["O", "4e", 0.0959, 0.5628, 0.9492], ["O", "4e", 0.2455, 0.1027, 0.8744], ["O", "4e", 0.2541, 0.2059, 0.6147], ["O", "4e", 0.2941, 0.0415, 0.3323], ["O", "4e", 0.4067, 0.7133, 0.5385], ["O", "4e", 0.4275, 0.5831, 0.2888]], "relaxed_in": "r²SCAN", "starting_structure": "a measured one from the Crystallography Open Database"}, "ground_state": {"method": "r²SCAN", "program": "dft", "energy_above_hull_meV_per_atom": 16, "band_gap_eV": 4.99, "magnetic_order": "none"}, "notes_on_the_results": {"notes": ["Spin–orbit coupling doesn't change the gap in r²SCAN on this structure, and so is taken not to change HSE06's."], "on_the_method": {"known_error": "In our tests on 19 crystals other than halides to which it gave over 6 eV, HSE06 missed the measured gap, mostly an edge of absorption, by 0.65 eV on average, and was usually too narrow."}}, "run_times": {"this_property": ["HSE06 single point with band energies (48 atoms, 12 k-points, bands at 6 k-points): 47 s on 16 vCPUs (AMD EPYC).", "r²SCAN+SOC single point with band energies (48 atoms, 3×3×3 k-mesh, with a search for the band edges over many further k-points): 48 s on 16 vCPUs (AMD EPYC).", "Together these used 25 vCPU-minutes.", "Of these, the runs added for a study of the band edges with spin–orbit coupling (methods run: r²SCAN+SOC) used 13 vCPU-minutes.", "A calculation may also rest on runs that weren't added for it."]}}